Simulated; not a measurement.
{"formula": "Na2PuO4", "space_group": "Pbam", "property": "magnetic ordering temperature, exchange couplings and magnons", "method": {"name": "r²SCAN+U (U = 1 eV on Pu) fit to collinear orders' energies, with a classical Monte Carlo", "program": "The DFT code and UppASD 6.0.2", "known_error": "Our tests had too few crystals with such spins to give its error."}, "notes": ["These values belong to the calculated collinear order, which may well not be the real one, and another order would have others.", "The couplings are from the energies of collinear orders, with the relaxed crystal held. 13 runs were made, in cells of up to 28 atoms. The k-meshes have 24 to 48 points.", "The Curie–Weiss temperature is much rougher than an ordering temperature, and can have the wrong sign where couplings compete.", "With the same couplings, quantum spins S would have mean-field and Curie–Weiss temperatures (S + 1)/S times as large as these classical ones.", "With a U the couplings and magnons may still be too strong. Classical spins order too low, which can hide that in the temperature.", "The remaining notes are on the crystal's structure and ground state.", "r²SCAN+U can choose the wrong magnetic order, or give one to a crystal that really has none."], "caution": "Some of these results are doubtful; see the notes after them.", "structure": {"cell": {"a": 5.729, "b": 9.506, "c": 3.465}, "sites": [["Na", "4g", 0.0641, 0.3203, 0], ["Pu", "2b", 0, 0, 0.5], ["O", "4g", 0.2165, 0.0526, 0], ["O", "4h", 0.1357, 0.8208, 0.5]], "relaxed_in": "r²SCAN+U (U = 1 eV on Pu)", "starting_structure": "a guess, made by putting other elements into another crystal's structure, and relaxing or resizing it with learned potentials"}, "values": {"curie_temperature_K": null}, "ground_state": {"method": "r²SCAN+U", "program": "dft", "energy_above_hull_meV_per_atom": 0, "magnetic_order": "ferromagnetic", "kind_of_order_is_decided_in_this_method": false}, "notes_on_the_results": {"notes": ["Because of the f moments of Pu, none of the figures below is given as a value.", "They are fitted to E = −Σ J e·e over pairs of unit vectors, so a positive J favours parallel spins. There are 5 couplings, out to 6.7 Å, which take in those of longer bonds. The model lacks a coupling between spins two steps apart along a row of neighbours, at 6.9 Å, which no order in a merely doubled cell can show. The fit misses the energies by 0.00 meV per spin, where those energies span 40 meV per spin. The spins are Pu 2.0 μB, by the orders' net moments. Spin–orbit coupling is left out, and the functional describes the f moments of Pu badly, so what follows may be far from the truth.", "The chief couplings in meV, each with the first atom's number of such neighbours: Pu–Pu +19.6 (2 at 3.46 Å), +0.14 (4 at 5.55 Å), −0.01 (2 at 5.73 Å), −0.05 (8 at 6.54 Å), 0.00 (4 at 6.70 Å).", "All of one atom's couplings add up to: Pu +39.4 meV.", "In the model this order is stable against every small turn, so no spiral, canting or other order lies lower. But the coupling that the model lacks, two steps along a row, can turn such an order into a spiral, and usually lowers the ordering temperature. So a spiral isn't ruled out for the crystal.", "In a classical Monte Carlo (UppASD) it orders at 12 K, against 152 K in mean field. Its couplings of over a twentieth of the strongest join the spins only into chains. The Monte Carlo's figure then rests on what little holds the order together, and on the shape of the sample that was simulated, so it isn't given as a value. Whether and where the real crystal orders would also depend on quantum fluctuations and on the anisotropy, which is left out. The Curie–Weiss temperature is +152 K for these classical spins.", "Magnons, by UppASD's linear spin-wave theory without anisotropy: their band is 80 meV wide, and the stiffness D of ħω = Dq² is 5.6 meV Å², the geometric mean of three principal values that run from 0.39 to 230. That is an exchange stiffness A of 0.05 pJ/m.", "The remaining notes are on the crystal's structure and ground state.", "The ground state's moments on plutonium are the spins alone, without the orbital moments that spin–orbit coupling brings. The real moments on plutonium, and their order, may be quite different, or they may vanish.", "The magnetic order is undecided, since the lowest states are too close to rank with confidence."]}, "run_times": {"this_property": ["r²SCAN+U single point, 11 runs (spin-polarised): from 25 s to 2.2 min (both of those: 28 atoms, 24 k-points) on 4 vCPUs, summing to 16 min.", "r²SCAN+U single point, 2 runs (28 atoms, 24 k-points, spin-polarised): 37 to 63 s each on 16 vCPUs (Intel Xeon).", "UppASD, classical Heisenberg Monte Carlo temperature scan with the model's ground state and spin waves (2 spins and 20 couplings per cell, supercells of some thousands of spins): 21 s on 16 vCPUs (AMD EPYC).", "Together these used 96 vCPU-minutes."]}}